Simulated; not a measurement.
{"formula": "CsNbF6", "space_group": "R-3", "property": "Seebeck coefficient against doping and temperature", "of": {"carriers": "electrons"}, "method": {"name": "Boltzmann equation at a constant relaxation time, on HSE06's bands with spin–orbit coupling, as our own script fitted them to its levels and r²SCAN's", "program": "The DFT code and BoltzTraP2 26.3.1", "known_error": "In our only tests with gaps over 1 eV in r²SCAN, on three oxides and TiCoSb, whose gaps reach 2.2 eV, it fell short of all 14 measured coefficients, typically by a third."}, "notes": ["BoltzTraP2 interpolated the bands from 50 k-points that symmetry leaves distinct, and misses further points near the edges by about 1 meV.", "Each mass is that of one parabolic band with as many electrons and the same conductivity or Seebeck coefficient.", "The values without an axis are for grains of all orientations side by side.", "While one sign of carrier conducts, the coefficient depends on how the relaxation time changes with energy, and not on its length. The second set of values has scattering in proportion to the density of states, which in doped crystals missed measurements by more, nearly always falling short, and sometimes had the wrong sign.", "Doping only moves the Fermi level in the static crystal's bands, which is crude at 10²¹ per cm³. Phonon drag and polarons are left out, and whether the crystal can be so doped or so heated isn't calculated.", "The remaining notes are on the crystal's structure and ground state.", "The gap of a halide in r²SCAN is typically 25 to 35% too narrow, by our tests."], "caution": "Some of these results are doubtful; see the notes after them.", "values": {"net_doping_per_cm3": [1e+18, 1e+19, 1e+20, 1e+21], "seebeck_coefficient_microvolt_per_K": {"300 K": [-826, -628, -430, -230], "600 K": [-863, -664, -466, -265], "900 K": [-879, -680, -482, -281]}, "seebeck_coefficient_with_scattering_by_density_of_states_microvolt_per_K": {"300 K": [-790, -592, -394, -195], "600 K": [-843, -645, -446, -246], "900 K": [-866, -667, -468, -268]}, "seebeck_coefficient_by_axis_microvolt_per_K": {"a": {"300 K": [-826, -627, -429, -229], "600 K": [-863, -664, -466, -265], "900 K": [-879, -680, -482, -282]}, "c": {"300 K": [-828, -630, -431, -232], "600 K": [-863, -664, -466, -265], "900 K": [-878, -680, -481, -281]}}, "conductivity_over_relaxation_time_1e18_per_ohm_m_s": {"300 K": [0.00072, 0.0072, 0.071, 0.66], "600 K": [0.0003, 0.003, 0.03, 0.29], "900 K": [0.00018, 0.0018, 0.018, 0.18]}, "conductivity_over_relaxation_time_by_axis_1e18_per_ohm_m_s": {"a": {"300 K": [0.00072, 0.0072, 0.072, 0.66], "600 K": [0.00031, 0.0031, 0.03, 0.29], "900 K": [0.00019, 0.0019, 0.019, 0.18]}, "c": {"300 K": [0.0007, 0.007, 0.07, 0.64], "600 K": [0.0003, 0.003, 0.03, 0.28], "900 K": [0.00018, 0.0018, 0.018, 0.17]}}, "fermi_level_above_the_conduction_band_bottom_eV": {"300 K": [-0.21, -0.15, -0.09, -0.03], "600 K": [-0.47, -0.35, -0.23, -0.11], "900 K": [-0.74, -0.56, -0.38, -0.2]}, "conductivity_mass_in_electron_masses": {"300 K": [39, 39, 40, 43], "600 K": [93, 93, 93, 98], "900 K": [150, 150, 150, 160]}, "seebeck_mass_in_electron_masses": {"300 K": [13, 13, 13, 12], "600 K": [8.7, 8.7, 8.7, 8.3], "900 K": [6.6, 6.6, 6.5, 6.3]}, "highest_power_factor_over_relaxation_time_1e10_W_per_m_K2_s": {"300 K": 3.5, "600 K": 2.0, "900 K": 1.4}, "doping_at_that_power_factor_per_cm3": {"300 K": 1e+21, "600 K": 1e+21, "900 K": 1e+21}, "seebeck_coefficient_at_that_power_factor_microvolt_per_K": {"300 K": -230, "600 K": -265, "900 K": -281}, "gap_of_these_bands_eV": 7.6}, "structure": {"cell": {"a": 7.869, "c": 8.106}, "sites": [["Cs", "3a", 0, 0, 0], ["Nb", "3b", 0, 0, 0.5], ["F", "18f", 0.0502, 0.2162, 0.6381]], "relaxed_in": "r²SCAN", "starting_structure": "a measured one from the Crystallography Open Database"}, "ground_state": {"method": "r²SCAN", "program": "dft", "energy_above_hull_meV_per_atom": 0, "magnetic_order": "none"}, "notes_on_the_results": {"notes": ["The electrons are so heavy that they may hop rather than move in bands, which the calculation assumes.", "The bands are r²SCAN's, corrected by a fit to HSE06's own levels at 48 k-points. Near the edges the fit misses a point that is left out of it by about 3 meV, on average.", "The bands have a gap of 7.60 eV, against a gap of 6.18 eV in r²SCAN with spin–orbit coupling.", "Within 0.3 eV of their bottom, the conduction bands have minima at the zone-boundary point k = (0.5, 0.5, 0) (3 valleys), at the zone-boundary point k = (0, 1, 0.5) (one valley, 0.06 eV higher) and at the zone-boundary point k = (0, 1, 0.5) (one valley, 0.17 eV higher). Here k is in the reciprocal axes of the conventional cell. Valleys with a barrier of under 15 meV between them count as one.", "The highest power factor is sought among the dopings of 10¹⁷ to 10²¹ per cm³ that give the coefficient the carriers' own sign, and leave the Fermi level within 0.5 eV of the gap. At 300, 600 and 900 K it is still rising at one of those limits."]}, "run_times": {"this_property": ["r²SCAN+SOC single point with band energies, 4 runs (8 atoms, 81 k-points): from 5 s (bands at 12 k-points) to 8 s (bands at 40 k-points) on 16 vCPUs (AMD EPYC), summing to 26 s.", "Gaussian-process model of a hybrid's correction to the bands, 3 runs: 1 to 3 s each on 4 vCPUs (Intel Xeon), summing to 6 s.", "HSE06+SOC single point with band energies, 2 runs (8 atoms, 54 k-points, light settings): 71 s (bands at 16 k-points) and 91 s (bands at 20 k-points) on 16 vCPUs (AMD EPYC).", "BoltzTraP2, band interpolation and Boltzmann transport (8 atoms, 15 bands, 50 irreducible k-points): 8 s on 4 vCPUs (Intel Xeon).", "BoltzTraP2, band interpolation and search for valleys (8 atoms, 15 bands, 50 irreducible k-points): 2 s on 4 vCPUs (Intel Xeon).", "Together these used 51 vCPU-minutes."]}}